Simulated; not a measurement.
{"formula": "Sr2Pt3Ge5", "space_group": "Ibam", "property": "optical response and colour of a metal", "method": {"name": "r²SCAN", "program": "dft", "known_error": "In our tests on 21 metals, its reflectance near 633 nm missed the measured one by 4 percentage points in the median, but by 19 to 28 in copper, TiN and AuAl₂, and in an earlier test by 38 in VN."}, "notes": ["The spectrum is that of independent particles, without local fields or spin–orbit coupling. The free electrons' damping isn't calculated, but taken as 0.1 eV. The transitions between bands are smeared by 0.1 eV, and their lifetimes, which would smooth peaks and dips, are left out.", "A reflectance is a flat surface's at normal incidence, and the colour is that of its mirror reflection in daylight. They and ε are means over polarisations. The film is free-standing and has that mean ε, and the sunlight is AM1.5G. The sphere is far smaller than the wavelength, and a value for a range is a mean over photon energy.", "The lowest plasmon is taken as the first energy at which ε₁ rises through zero with an ε₂ under 2, or under 5 if that zero is sharp. The strongest peak of energy loss can lie far higher. Over 8 eV ε₁ often grazes zero, so the plasmon can be many eV wide, and another zero could have counted. Its energy hasn't been tested against measurement."], "structure": {"cell": {"a": 10.369, "b": 12.212, "c": 6.258}, "sites": [["Sr", "8j", 0.2353, 0.3695, 0], ["Pt", "4a", 0, 0, 0.25], ["Pt", "8j", 0.1116, 0.635, 0], ["Ge", "4b", 0.5, 0, 0.25], ["Ge", "8g", 0, 0.2331, 0.25], ["Ge", "8j", 0.1498, 0.1069, 0]], "relaxed_in": "r²SCAN", "starting_structure": "a calculated one from the Alexandria database"}, "values": {"unscreened_plasma_energy_of_free_electrons_eV": 3.39, "least_unscreened_plasma_energy_over_polarisations_eV": 3.15, "polarisation_of_plasmon_and_onset": "along c", "lowest_plasmon_eV": 13.74, "interband_onset_eV": null, "reflectance_percent": {"450 nm": 47, "550 nm": 51, "633 nm": 55, "650 nm": 55}, "permittivity_at_633_nm": {"ε1": -3.3, "ε2": 16}, "interband_ε2": {"0.5 eV": 63, "0.75 eV": 46, "1 eV": 38, "1.25 eV": 30, "1.5 eV": 22, "2 eV": 16, "3 eV": 10, "5 eV": 8.4}, "plasmonic_quality_−ε1/ε2_at_633_nm": 0.2, "colour_CIELAB": {"L*": 77, "a*": 1, "b*": 5, "C*": 5}, "sunlight_absorbed_by_an_opaque_piece_percent": 42, "daylight_through_a_10_nm_film_percent": 31, "width_of_hyperbolic_range_eV": 0.0, "absorption_of_a_small_sphere_in_water_um2_per_um3": {"400 to 700 nm": 20, "700 to 1350 nm": 5.6}, "mean_interband_ε2_from_800_to_2500_nm": 38}, "ground_state": {"method": "r²SCAN", "program": "dft", "energy_above_hull_meV_per_atom": 2, "magnetic_order": "none"}, "notes_on_the_results": {"notes": ["The free electrons' plasma energy is 3.39 eV (3.2 along a, 3.2 along b and 3.8 along c). The plasmon is given for light polarised along c, where the crystal conducts best. That polarisation's ε₁ first rises through zero at 4.05 eV, but with an ε₂ of 7.0 that is too damped to count as a plasmon. The lowest zero that is sharp, or has little loss, is the plasmon at 13.74 eV.", "For light polarised along c, the ε₂ of the transitions between bands is already over 1 at 0.3 eV, the lowest energy that is looked at, so no onset is given. A clear window, in which it stays under 1 just above the plasmon, is looked for only where the plasmon lies under 5 eV.", "At 633 nm, by axis, ε is −0.22 + 15i along a, −3.2 + 15i along b and −6.5 + 19i along c. Depending on the polarisation, it reflects 50% along a, 54% along b and 60% along c, a contrast of 11 points by the unrounded values.", "The absorption of a small sphere of it in water has no strong, clear peak between 0.5 and 5 eV, but rises to 53 μm² per μm³ by 5 eV. The sphere's plasmon needs ε₁ near −3.5 and a small ε₂.", "From 2.00 eV to 4.05 eV, ε₁ is negative for one polarisation and positive for another, and that is the widest of several such stretches. But to count as hyperbolic it has to be larger in size than ε₂ in both, and no such range is 0.05 eV wide. Within that stretch it comes nearest at 3.54 eV, where ε is 0.47 + 9.8i along a, 2.2 + 9.0i along b and −1.8 + 7.7i along c."]}, "run_times": {"this_property": ["r²SCAN single point with independent-particle optics (20 atoms, 192 k-points, 96-point k-mesh for the optics, 309 bands, k·p interpolation between the k-points): 2.9 min on 16 vCPUs (Intel Xeon)."]}}